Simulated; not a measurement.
{"formula": "CuHF3", "space_group": "P2_1/c", "property": "relaxed structure and formation energy", "method": {"name": "r²SCAN", "program": "dft", "known_error": "On oxides and halides in our tests, it missed measured formation enthalpies by 0.07 eV per atom and volumes by 1% on average. Its competing phases and elements may have used any of our builds. Put on one zero, their energies agreed within 0.13 meV per atom in nine of ten, but about one magnetic run in fifty ended in another state."}, "notes": ["The hull is built from a list of measured and predicted phases of these elements, in the same method. Most of those were relaxed by a learned potential and then loosely by DFT, which in a few left the potential's cell as it was.", "In our tests the cohesive energies of 22 transition metals missed by 0.4 eV per atom on average, and a compound carries its elements' errors in proportion.", "The formation energy leaves out zero-point energy, which matters with so much hydrogen.", "A label such as F1 counts that element's sites, in the structure's order.", "The formation energy is relative to fcc Cu, H₂ molecules and F₂ molecules.", "Our list of phases has no other structure of this formula, so none was compared.", "r²SCAN can choose the wrong magnetic order, or give one to a crystal that really has none."], "caution": "Some of these results are doubtful; see the notes after them.", "values": {"formation_energy_eV_per_atom": -1.733, "energy_above_hull_meV_per_atom": 25, "cohesive_energy_eV_per_atom": 3.51, "band_gap_eV": 1.66, "gap_is_direct": false, "least_direct_gap_eV": 1.69, "density_g_per_cm3": 3.89, "volume_Å3_per_atom": 10.38, "magnetic_order": "antiferromagnetic", "kind_of_order_is_decided_in_this_method": true, "net_moment_μB_per_formula_unit": 0.0, "dimensions_of_bonding": 3, "is_polar": false, "nearest_neighbours_Å": {"H–F": 1.05, "Cu–F": 1.9}, "neighbours": {"Cu": "6 F (4 at 1.90 to 1.92 and 2 at 2.34 to 2.35 Å) [CuF₆ octahedron, uneven bonds, angles 77 to 100°]", "H": "2 F at 1.05 and 1.26 Å (177° apart)", "F1": "3 Cu (1 at 1.90, 1 at 1.92 and 1 at 2.35 Å, the nearest two 129° apart)", "F2": "1 H at 1.26 Å and 2 Cu at 1.91 and 2.34 Å (Cu–F–Cu 98°)", "F3": "1 H at 1.05 Å and 1 Cu at 1.92 Å"}, "shortest_distances_of_other_pairs_Å": {"Cu–Cu": 3.21}, "lowest_mixture_of_other_formulas": [{"formula": "CuF2", "space_group": "P2_1/c", "share_of_atoms": 0.6, "formation_energy_eV_per_atom": -1.833, "structure_is_from": "the Materials Project"}, {"formula": "HF", "space_group": "Cmc2_1", "share_of_atoms": 0.4, "formation_energy_eV_per_atom": -1.647, "structure_is_from": "our own calculations"}], "energy_above_that_mixture_meV_per_atom": 25}, "structure": {"cell": {"a": 5.351, "b": 5.634, "c": 6.898, "beta": 93.03}, "sites": [["Cu", "4e", 0.1046, 0.2422, 0.0958], ["H", "4e", 0.4079, 0.7334, 0.402], ["F", "4e", 0.094, 0.1049, 0.347], ["F", "4e", 0.2242, 0.6189, 0.4625], ["F", "4e", 0.446, 0.1671, 0.6518]], "relaxed_in": "r²SCAN", "before_relaxation": {"source": "a calculated one from the Alexandria database", "space_group": "P2_1/c", "cell": {"a": 5.411, "b": 5.827, "c": 6.973, "beta": 92.29}, "sites": [["Cu", "4e", 0.1031, 0.2436, 0.0948], ["H", "4e", 0.4055, 0.7285, 0.4057], ["F", "4e", 0.0895, 0.1048, 0.3457], ["F", "4e", 0.2255, 0.6205, 0.4626], ["F", "4e", 0.4443, 0.1712, 0.648]]}}, "notes_on_the_results": {"notes": ["DFT reaches this structure both by itself and after a learned potential has taken the relaxation's first steps. No distortion of lower symmetry was looked for, except any that an order of spins or orbitals brings, so the crystal may be unstable against one.", "Through its 6 F, Cu shares edges with 2 Cu, and corners with 4 Cu (Cu–F–Cu 123 to 129°).", "The strongest bonds, judged by their lengths, form a three-dimensional network, which would be layers without the Cu–F bonds of 2.34 Å or more.", "The band gap is indirect, from Γ to the zone-boundary point k = (0, 0, 0.5). The least direct gap lies at the zone-boundary point k = (0, 0, 0.5). Here k is in the reciprocal axes of the conventional cell.", "Without a U, the gap in r²SCAN of a compound with moments on an open d shell can be several times too narrow."]}, "run_times": {"relaxation_and_ground_state": ["The learned potential PET-MAD, first guess at the structure, which DFT may not use (20 atoms): 19 s on 4 vCPUs (AMD EPYC).", "r²SCAN single point, 8 runs (20 atoms): from 8 s (48 k-points, light settings) to 31 s (48 k-points, spin-polarised, light settings) on 4 vCPUs (Intel Xeon), summing to 2.9 min.", "r²SCAN single point, 12 runs (spin-polarised): from 10 s (20 atoms, 48 k-points, light settings) to 40 s (20 atoms, 200 k-points) on 16 vCPUs (Intel Xeon), summing to 3.5 min.", "r²SCAN relaxation, 2 runs (20 atoms, spin-polarised): 9 s (36 k-points, 7 steps) and 24 s (48 k-points, 10 steps) on 16 vCPUs (Intel Xeon).", "r²SCAN single point with band energies, 2 runs (20 atoms, 200 k-points, spin-polarised): 53 s (bands at 27 k-points) and 68 s (bands at 102 k-points) on 16 vCPUs (Intel Xeon).", "Together these used 1.8 vCPU-hours."]}}